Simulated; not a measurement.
{"formula": "Mg2NiO3", "space_group": "Immm", "property": "refractive index and optical absorption", "method": {"name": "r²SCAN+U by independent particles, moved to HSE06's gap, without excitons, local fields, phonons or spin–orbit coupling", "program": "dft", "known_error": "We have no test on magnets, and in our tests on 54 other crystals with direct gaps over 1.2 eV, it missed the refractive index measured below the gap by 3% on average."}, "notes": ["In a magnet one shift for all transitions is crude, and those within an ion's own shell, which colour many such crystals, are missing.", "The onsets share the error of HSE06's gap. In our tests on 44 magnetic insulators of 3d metals, HSE06 missed the measured gap, mostly an edge of absorption, by 0.7 eV on average, and was usually too wide.", "The remaining notes are on the crystal's structure and ground state.", "In our tests on oxides of divalent Mn or Ni, the gap in r²SCAN with a U was mostly too narrow, by up to 1.8 eV.", "r²SCAN+U can choose the wrong magnetic order, or give one to a crystal that really has none."], "caution": "Some of these results are doubtful; see the notes after them.", "values": {"refractive_index_at_long_wavelengths": 1.83, "electronic_permittivity": 3.35, "refractive_index_at_589_nm": 1.86, "refractive_index_at_589_nm_by_polarisation": {"along a": 1.84, "along b": 1.9, "along c": 1.84}, "birefringence_at_long_wavelengths": 0.046, "birefringence_at_589_nm": 0.056, "abbe_number": 43, "onset_of_direct_absorption_at_1_per_μm_eV": 5.43, "onset_above_band_gap_eV": 0.18, "onset_of_direct_absorption_at_10_per_μm_eV": 5.55, "direct_absorption_at_589_nm_per_μm": 0, "efficiency_of_an_ideal_solar_cell_0.5_μm_thick_by_direct_absorption_percent": 0.0}, "structure": {"cell": {"a": 2.972, "b": 4.201, "c": 8.881}, "sites": [["Mg", "4i", 0, 0, 0.3348], ["Ni", "2a", 0, 0, 0], ["O", "2d", 0.5, 0, 0.5], ["O", "4j", 0.5, 0, 0.1683]], "relaxed_in": "r²SCAN+U (U = 2.4 eV on Ni)", "starting_structure": "a calculated one from the Open Quantum Materials Database"}, "ground_state": {"method": "r²SCAN+U", "program": "dft", "energy_above_hull_meV_per_atom": 3, "magnetic_order": "antiferromagnetic"}, "notes_on_the_results": {"notes": ["Every transition is moved up by 1.26 eV, which makes the least direct gap 5.33 eV, as in HSE06. The band gap in HSE06 is 5.25 eV, and without phonons nothing is absorbed between the two.", "The transition across r²SCAN+U's least direct gap is forbidden or nearly so: its Kane energy 2|p|²/m is under 0.01 eV. The first transition at that point whose mean Kane energy is 1 eV or more lies 1.86 eV higher.", "Some polarisation reaches 1 per μm at 5.42 eV, and at 5.55 eV all of them do, a spread of 0.13 eV. By axis, it is first reached at 5.55 eV along a, 5.42 eV along b and 5.52 eV along c.", "Up to 12 eV, the mean ε₂, smoothed, has peaks of 2.7 at 5.9 eV and 2.6 at 7.3 eV.", "The order of its spins splits polarisations that the given structure makes alike, so the spread of the onsets is unsure, and the birefringence may owe something to that order."]}, "run_times": {"this_property": ["HSE06 single point with band energies (12 atoms, 54 k-points, bands at 5 k-points, spin-polarised): 82 s on 16 vCPUs (AMD EPYC).", "r²SCAN+U single point with independent-particle optics, 2 runs (12 atoms, 400 k-points, spin-polarised): 21 s (1 k-point for the optics, 29 empty bands) and 8.0 min (39 empty bands) on 16 vCPUs.", "Together these used 2.6 vCPU-hours."]}}